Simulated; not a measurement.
{"formula": "CaMnFeF6", "space_group": "P4_2nm", "property": "lattice thermal conductivity", "of": {"temperature_K": 600}, "method": {"name": "the phonons' Boltzmann equation with three-phonon, four-phonon and isotope scattering but none by spins, and wave-like tunnelling between branches, on forces from r²SCAN+U", "program": "The DFT code, phono3py 4.13 and FourPhonon 1.3, with our own scripts for the force constants", "known_error": "In our tests near 300 K, some in PBEsol, crystals that were too anharmonic for this method or had imaginary modes came out at 0.3 to 4 times the measured value."}, "notes": ["The crystal is taken as perfectly ordered, and any mixing of its elements on one kind of site, as in a solid solution, would usually lower the conductivity, and greatly if their masses differ widely.", "The forces are those of the ferrimagnetic state that was calculated, at 0 K. Heat that the spins carry is left out, and so is their scattering of phonons. That scattering would lower the lattice's part, above all where the spins are disordered. In our test at 300 K, MnF₂, MnO and MnTe, and NiO and Fe₂O₃ with a U, came out at 0.7 to 1.4 times their measured conductivities, but Cr₂O₃ at 3.4 times.", "An element's sites are numbered in the order in which the structure lists them.", "Wavevectors q are in the reciprocal axes of the conventional cell.", "The remaining notes are on the crystal's structure and ground state.", "In our tests on five chlorides and bromides, the gap in r²SCAN with a U was up to 1.5 eV too narrow. We have tested no fluoride, whose gap may be several eV too narrow.", "r²SCAN+U can choose the wrong magnetic order, or give one to a crystal that really has none."], "caution": "Some of these results are doubtful; see the notes after them.", "structure": {"cell": {"a": 4.931, "c": 10.138}, "sites": [["Ca", "2a", 0, 0, 0], ["Mn", "2a", 0, 0, 0.3331], ["Fe", "2a", 0, 0, 0.6672], ["F", "4c", 0.1837, 0.1837, 0.5013], ["F", "4c", 0.1999, 0.1999, 0.8256], ["F", "4c", 0.2082, 0.2082, 0.1736]], "relaxed_in": "r²SCAN+U (U = 1.7 eV on Mn and 2.5 eV on Fe)", "starting_structure": "a calculated one from the Alexandria database"}, "values": {"conductivity_W_per_m_K": null}, "ground_state": {"method": "r²SCAN+U", "program": "dft", "energy_above_hull_meV_per_atom": 36, "magnetic_order": "ferrimagnetic"}, "notes_on_the_results": {"notes": ["The conductivity isn't settled, since in displacements as large as thermal motion's at 600 K the cubic forces are 34.0% of the harmonic ones, and we trust force constants of the lattice at rest only up to 30%. The fitted force constants give no imaginary phonon.", "Its phonons' widths are on average 11.4% of their frequencies, where we trust this perturbation theory only up to 8%. Without four-phonon scattering, whose calculated rates are unsure once they are so high, the mean width would be 6.8%. The solution itself came to 1.97 W/(m K), as a mean over directions. That and the figures below may be far off, and count as no values. In our tests, crystals that were too anharmonic mostly came out at 0.4 to 0.9 times their measured conductivities, but CuI at 4 times. The force constants were fitted to the forces in 78 randomly displaced supercells, with Born charges found by perturbation theory with PBEsol+U, on the crystal as relaxed in that, with a U of 3.5 eV on Fe and 3.9 eV on Mn.", "By direction, the solution came to 1.80 W/(m K) in the plane of a and b, and 2.33 along c.", "The heat capacity is 2.92 MJ/(m³ K). In displacements as large as classical thermal motion's, the cubic forces are 34% of the harmonic ones. The strongest bonds set that figure, which says little of a loosely held atom. Over all the modes, most of which carry little heat, the phonons' widths are on average 11.4% of their frequencies, and would be 6.8% without four-phonon scattering. Four-phonon collisions make 34% of the scattering of those that carry the heat.", "Half of the heat is carried by phonons below 69 cm⁻¹, and nine tenths below 214, in a spectrum that reaches 508. Half is carried by free paths of over 2.7 nm, in modes that hold 1.9% of the heat capacity. Half is carried by phonons that are faster than 2.7 km/s, and half by those that live longer than 0.86 ps. These medians follow whichever modes still carry the heat, so more scattering can raise them.", "By frequency, in steps of 50 cm⁻¹ from zero, the shares of the heat are 36, 27, 13, 12, 5 and 3%, with 4% above 300. By branch, counted from the lowest at each wavevector, the first 6 carry 23, 19, 8, 5, 3 and 2%, and the other 48 together 40%.", "These are the 8 modes with the largest shares of the heat on this mesh of 405 wavevectors, each with its number of equivalent wavevectors, its frequency, speed and lifetime, and their joint share: branch 1 at q = (1/9, 0, 0), ×4, 20 cm⁻¹, 2.7 km/s, 15 ps, 3.3%; branch 1 at q = (1/9, 0, 1/5), ×8, 27 cm⁻¹, 2.7 km/s, 9.7 ps, 3.3%; branch 2 at q = (1/9, 0, 1/5), ×8, 37 cm⁻¹, 3.8 km/s, 4.5 ps, 3.2%; branch 2 at q = (1/9, 1/9, 1/5), ×8, 41 cm⁻¹, 3.4 km/s, 5.2 ps, 2.5%; branch 2 at q = (1/9, 0, 0), ×4, 33 cm⁻¹, 4.3 km/s, 4.7 ps, 2.5%; branch 3 at q = (0, 0, 1/5), ×2, 43 cm⁻¹, 6.5 km/s, 4.3 ps, 2.2%; branch 4 at q = (1/9, 0, 1/5), ×8, 58 cm⁻¹, 5.8 km/s, 1.1 ps, 1.9%; branch 1 at q = (2/9, 1/9, 1/5), ×16, 42 cm⁻¹, 3.2 km/s, 2.4 ps, 1.8%. The modes nearest Γ also stand for the longer waves that the mesh misses, so their shares, and those of the lowest frequencies, depend on the mesh. The four-phonon rates are sampled at random, so the lifetime and share of a mode that is scattered mostly that way can be far off.", "It would be 39% higher without four-phonon scattering, the same with one isotope of each element, and the same by relaxation times, which treat every collision as resisting the flow. Tunnelling between modes gives 45% of it, or 0.89 W/(m K), which is left out of the shares of the heat above. Our own correction for the longest sound waves, which phono3py's mesh samples poorly, gives 6% of the conductivity. In grains of 100 nm, whose walls scatter every phonon, it is 1.88 W/(m K), or 95% as much. That includes 0.89 W/(m K) of tunnelling, which was calculated again with the walls' scattering added to the modes' widths. Of the heat in those grains, tunnelling aside, half is carried below 75 cm⁻¹ and nine tenths below 227, and the lowest three branches carry 46%. With tunnelling, the conductivity within such a grain is 1.71 W/(m K) along a, 1.71 along b and 2.22 along c. Tunnelling isn't calculated again for the mean values without four-phonon scattering and with one isotope of each element, but is held at 0.89 W/(m K).", "By the fitted force constants, the lowest optical mode at Γ is 40 cm⁻¹, moving the atoms mostly perpendicular to c, with 100% of its kinetic energy on F (43% on F1 and 32% on F2); and the lowest mode of the waves that double the cell, at Z, is 41 cm⁻¹, moving the atoms mostly perpendicular to c, with 38% of its kinetic energy on F (16% on F2 and 15% on F3), 21% on Ca, 21% on Mn and 20% on Fe. A mode can be low because its atoms are heavy, so these shares needn't show which atom is held most loosely.", "At 600 K its phonons are strongly damped. Heat then also shifts their frequencies, which is left out, and can change the value by a third or more.", "A separate calculation of its harmonic spectrum, by frozen waves, found no imaginary mode at its own wavevectors."]}, "run_times": {"this_property": ["Drawing of randomly displaced supercells: 2 s on 4 vCPUs (AMD EPYC).", "r²SCAN+U single point, 82 runs (spin-polarised): from 16 s (54 atoms, 2×2×2 k-mesh) to 5.8 min (90 atoms, 2×2×2 k-mesh) on 16 vCPUs, summing to 2.4 h.", "PBEsol+U single point, 5 runs (18 atoms, spin-polarised): from 18 s (32 k-points, light settings) to 62 s (192 k-points) on 4 vCPUs (Intel Xeon), summing to 2.6 min.", "PBEsol+U search for the lowest filling of the orbitals, 2 runs (18 atoms, 18 k-points, spin-polarised, light settings): 22 to 29 s each on 4 vCPUs (Intel Xeon).", "PBEsol+U relaxation (18 atoms, 75 k-points, spin-polarised, 5 steps): 21 s on 16 vCPUs (Intel Xeon).", "PBEsol+U single point with band energies (18 atoms, 192 k-points, bands at 47 k-points, spin-polarised): 28 s on 16 vCPUs (Intel Xeon).", "PBEsol+U single point with band energies (18 atoms, 192 k-points, bands at 15 k-points, spin-polarised): 77 s on 4 vCPUs (Intel Xeon).", "PBEsol+U DFPT permittivity and Born charges with their ground state (18 atoms, 64 k-points, 64-point k-mesh for the field's response in a reduced basis, spin-polarised): 4.5 min on 16 vCPUs (Intel Xeon).", "phono3py and FourPhonon, phonon Boltzmann transport with three-phonon scattering and randomly sampled four-phonon processes, after a fit of force constants to given forces (18 atoms, 405 three-phonon q-points): 3.2 min on 16 vCPUs (Intel Xeon).", "Together these used 41 vCPU-hours."]}}